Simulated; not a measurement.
{"formula": "NiSe2O5", "space_group": "C2/c", "property": "magnetic ground state among collinear orders", "method": {"name": "r²SCAN+U (U = 2.4 eV on Ni)", "program": "dft", "known_error": "On oxides and halides with a U in our tests, it told rightly whether a magnet has a net moment or is an antiferromagnet in 158 of 184, missed measured ordered moments by 0.3 μB on average, and gave an order to 10 of 11 that really have none. Its competing phases and elements may have used any of our builds. Put on one zero, their energies agreed within 0.13 meV per atom in nine of ten, but about one magnetic run in fifty ended in another state."}, "notes": ["The moments are spins alone, and a site's is that within a sphere whose radius is about 0.4 of its atom's shortest bond.", "In our tests on oxides of divalent Mn or Ni, the gap in r²SCAN with a U was mostly too narrow, by up to 1.8 eV."], "caution": "Some of these results are doubtful; see the notes after them.", "values": {"magnetic_order": "antiferromagnetic", "kind_of_order_is_decided_in_this_method": true, "net_moment_μB_per_formula_unit": 0.0, "site_moments_μB": {"Ni": [1.72, -1.72]}, "list_of_orders": [{"order": "the ground state's order (spins opposed in all of the Ni–Ni pairs at 3.28 Å and none at 5.14 Å)", "energy_meV_per_magnetic_atom": -7.2}, {"order": "spins opposed in all of the Ni–Ni pairs at 3.28 Å and half at 5.14 Å", "energy_meV_per_magnetic_atom": -5.5}, {"order": "spins opposed in half of the Ni–Ni pairs at 3.28 Å and half at 5.14 Å", "energy_meV_per_magnetic_atom": -4.5}, {"order": "spins opposed in half of the Ni–Ni pairs at 3.28 Å and none at 5.14 Å", "energy_meV_per_magnetic_atom": -3.7}, {"order": "parallel spins", "energy_meV_per_magnetic_atom": 0}]}, "structure": {"cell": {"a": 7.931, "b": 10.503, "c": 5.716, "beta": 118.3}, "sites": [["Ni", "4e", 0, 0.0765, 0.25], ["Se", "8f", 0.1516, 0.3556, 0.123], ["O", "4e", 0, 0.4233, 0.25], ["O", "8f", 0.1465, 0.067, 0.6629], ["O", "8f", 0.1898, 0.2065, 0.2348]], "relaxed_in": "r²SCAN+U (U = 2.4 eV on Ni)", "starting_structure": "a guess, made by putting other elements into another crystal's structure, and relaxing or resizing it with learned potentials"}, "ground_state": {"method": "r²SCAN+U", "program": "dft", "energy_above_hull_meV_per_atom": 0}, "notes_on_the_results": {"notes": ["By their coarse meshes of k-points, the list's energies can be several meV off.", "Spins are opposed in all of the Ni–Ni pairs at 3.28 Å. The spins form alternating (1 0 −1) layers, 2.8 Å apart.", "This is the lowest state found from 11 collinear starts. The list's distances and energies, per Ni, are from rougher runs with fewer k-points, on the structure relaxed from parallel spins. With the full k-points, and relaxed only where that promised a gain, this state lies 7.2 meV per Ni below parallel spins. Relaxing this order promised next to no gain, so its structure is the one to which the parallel start relaxed. The list leaves out further states, from −3.2 up."]}}